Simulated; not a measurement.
{"formula": "InSb", "space_group": "F-43m", "property": "sound speeds, the Debye temperature, and rough estimates of the thermal conductivity", "method": {"name": "Christoffel's equation for sound, starting from the crystal as relaxed in vdW-DF3-opt2", "program": "VASP 6.6.1", "run_in": "vdW-DF3-opt2", "by_quantity": ["Debye temperature, longitudinal speed of sound, transverse speed of sound: vdW-DF3-opt2, from the elastic constants"], "in_general": "The elastic constants, from strained cells in the ground state's own method, give the speeds and the Debye temperature. Cahill's model gives the conductivity of a glass, and Slack's formula a rough one for the crystal, with no scattering calculated and the anharmonicity guessed from Poisson's ratio. In our test on 51 measured crystals, with r²SCAN's elastic constants, Slack's was typically off by a factor of 2.6, either way. The ground state's own program gives the stresses. Our own scripts fit the elastic constants to them, and apply the published formulas."}, "structure": {"cell": {"a": 6.573}, "sites": [["In", "4a", 0, 0, 0], ["Sb", "4c", 0.25, 0.25, 0.25]], "relaxed_in": "vdW-DF3-opt2", "starting_structure": "a measured one from the Crystallography Open Database"}, "values": {"longitudinal_sound_speed_of_a_polycrystal_in_km/s": 3.43, "shear_sound_speed_of_a_polycrystal_in_km/s": 1.87, "Debye_mean_of_the_sound_speeds_in_km/s": 2.07, "highest_sound_speed_in_any_direction_in_km/s": 3.65, "lowest_sound_speed_in_any_direction_in_km/s": 1.52, "acoustic_impedance_of_a_polycrystal_in_MRayl": 19.0, "Debye_temperature_from_the_elastic_constants_in_K": 187, "least_lattice_thermal_conductivity_at_300_K_by_Cahill's_model_in_W/(m_K)": 0.36, "lattice_thermal_conductivity_at_300_K_by_Slack's_formula_in_W/(m_K)": null}, "notes_on_the_results": {"notes": ["Sound, from the elastic constants by VASP's vdW-DF3-opt2: in a polycrystal 3.43 km/s lengthwise and 1.87 in shear, from a bulk modulus of 39.5 GPa, a shear modulus of 19.3 GPa and a density of 5.53 g/cm³. Its acoustic impedance is 19.0 MRayl.", "The three waves' speeds in km/s are 3.19, 2.15 and 2.15 along a. Over all directions they range from 1.52 to 3.65.", "Debye temperature: 187 K, from a mean speed of 2.07 km/s, which is over the single crystal's directions and weights the slowest waves most.", "Cahill's model gives 0.36 W/(m K) at 300 K for the conductivity that its lattice would have as a glass, which is roughly the least that it could have.", "In vdW-DF3-opt2 it is a metal, whose electrons carry and scatter heat, so Slack's estimate is left out."]}, "run_times": {"this_calculation": ["The learned potential PET-OMat, finite-difference Hessian to precondition DFT's relaxation, 2 runs (2 atoms): 10 s each on 4 vCPUs (AMD EPYC).", "VASP, vdW-DF3-opt2 relaxation in a fixed cell for the elastic constants, 2 runs (2 atoms, 18×18×18 k-mesh): 3.5 min (2 steps) and 5.2 min (3 steps) on 16 vCPUs (AMD EPYC).", "Together these used 2.4 vCPU-hours."]}}